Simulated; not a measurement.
{"formula": "SrZnPH", "space_group": "P4/nmm", "property": "spin–orbit splittings at the band edges", "method": {"name": "r²SCAN with spin–orbit coupling", "program": "dft", "known_error": "In our tests on 11 semiconductors with no atom heavier than tellurium, r²SCAN's split-off energies were typically 5% under the measured ones (in Carrier and Wei, arXiv:cond-mat/0403409), while its gaps are usually too narrow, and its spin splittings have had only one test against measurement (Sakano et al., arXiv:1205.3005)."}, "notes": ["The bands, and so the gap, were made self-consistent with spin–orbit coupling, with no atom moved.", "The crystal has an inversion, which with time reversal keeps every level twofold, so no band's spins are split.", "The remaining notes are on the crystal's structure and ground state.", "The gap in r²SCAN is typically 20 to 30% too narrow, by our tests."], "caution": "The crystal's structure or ground state is in some doubt; see the notes after the results.", "structure": {"origin_choice": 2, "cell": {"a": 4.009, "c": 8.894}, "sites": [["Sr", "2c", 0.25, 0.25, 0.3408], ["Zn", "2a", 0.75, 0.25, 0], ["P", "2c", 0.25, 0.25, 0.8367], ["H", "2b", 0.75, 0.25, 0.5]], "relaxed_in": "r²SCAN", "starting_structure": "a calculated one, made by putting other elements into a structure from the Materials Project or the Crystallography Open Database and relaxing it with the learned potential PET-OMat"}, "values": {"r²SCAN_gap_without_the_coupling_eV": 1.11, "r²SCAN_gap_with_the_coupling_eV": 1.1, "valence_top_at": "Z", "conduction_bottom_at": "Z", "valence_spin_splitting_meV": 0, "valence_spin_splitting_coefficient_α_eV_Å": 0, "conduction_spin_splitting_meV": 0, "conduction_spin_splitting_coefficient_α_eV_Å": 0}, "ground_state": {"method": "r²SCAN", "program": "dft", "energy_above_hull_meV_per_atom": 48, "magnetic_order": "none"}, "notes_on_the_results": {"notes": ["Without the coupling, the valence edge at Z has three levels within 129 meV. With it, the second pair of levels there lies 27 meV lower than the first, and the third 150 meV lower. The closest fit to one threefold level has a split-off energy of 48 meV. That doesn't count as a value, since unrelated levels can fit so small an energy by chance.", "Without the coupling, the conduction edge isn't a threefold level that lies clear of the other bands, so it gets no split-off energy.", "The remaining notes are on the crystal's structure and ground state.", "The crystal lies 48 meV per atom above another structure of this formula, one from Alexandria in space group P6_3mc."]}, "run_times": {"this_property": ["r²SCAN+SOC single point with band energies (8 atoms, 64 k-points, with a search for the band edges over many further k-points): 8 s on 16 vCPUs (Intel Xeon)."]}}